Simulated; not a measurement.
{"formula": "ScMg2Au8", "space_group": "C2/m", "property": "electric field gradients and quadrupole couplings", "method": {"name": "r²SCAN", "program": "our DFT code", "known_error": "These runs use's own PAW data, which differ from the ground state's."}, "notes": ["The gradients are for atoms at rest. Vzz is the tensor's principal value of largest size. A coupling is the size of eQVzz/h, for the isotope's tabulated quadrupole moment Q (Stone, IAEA, INDC(NDS)-0833, 2021). A site's number counts its element's sites in the structure's order.", "Spin–orbit coupling is left out, which can move the gradients at and beside Au. In our tests it moved some heavy elements' by next to nothing, and Bi's in Bi₂Se₃ by over half."], "caution": "Some of these results are doubtful; see the notes after them.", "structure": {"cell": {"a": 14.788, "b": 4.11, "c": 6.642, "beta": 106.96}, "sites": [["Sc", "2a", 0, 0, 0], ["Mg", "4i", 0.2785, 0, 0.3457], ["Au", "4i", 0.1018, 0, 0.4525], ["Au", "4i", 0.1786, 0, 0.9082], ["Au", "4i", 0.3587, 0, 0.8079], ["Au", "4i", 0.4588, 0, 0.2719]], "relaxed_in": "r²SCAN", "starting_structure": "a calculated one from the Alexandria database"}, "values": {"sites": {"Sc": {"Vzz_1e21_V_per_m2": -0.57, "asymmetry": 0.21, "isotope": "45Sc", "quadrupole_coupling_size_MHz": 3.01, "highest_NQR_line_MHz": 0.643}, "Mg": {"Vzz_1e21_V_per_m2": 0.49, "asymmetry": 0.26, "isotope": "25Mg", "quadrupole_coupling_size_MHz": 2.38, "highest_NQR_line_MHz": 0.704}, "Au1": {"Vzz_1e21_V_per_m2": 9.23, "asymmetry": 0.6, "Vzz_axis": "at 51° to its shortest bond (to Mg)", "isotope": "197Au", "quadrupole_coupling_size_MHz": 122, "highest_NQR_line_MHz": 64.6}, "Au2": {"Vzz_1e21_V_per_m2": -2.56, "asymmetry": 0.95, "Vzz_axis": "along its bonds to Au and Mg", "isotope": "197Au", "quadrupole_coupling_size_MHz": 33.9, "highest_NQR_line_MHz": 19.3}, "Au3": {"Vzz_1e21_V_per_m2": 13.3, "asymmetry": 0.86, "Vzz_axis": "at 49° to its shortest bond (to Mg)", "isotope": "197Au", "quadrupole_coupling_size_MHz": 176, "highest_NQR_line_MHz": 98.4}, "Au4": {"Vzz_1e21_V_per_m2": -6.36, "asymmetry": 0.28, "Vzz_axis": "at 41° to its shortest bond (to Mg)", "isotope": "197Au", "quadrupole_coupling_size_MHz": 84.1, "highest_NQR_line_MHz": 42.6}}}, "ground_state": {"method": "r²SCAN", "program": "our DFT code", "energy_above_hull_meV_per_atom": 25, "magnetic_order": "none"}, "repeats": [{"of": "a calculation of field gradients", "report": ["Electric field gradients at Au, by VASP in r²SCAN, for the crystal at rest. Vzz is the tensor's principal value of largest size, in 10²¹ V/m², and η its asymmetry. C_Q is the size of eQVzz/h, for ¹⁹⁷Au, which has spin 3/2 and Q = +547 mb. Every atom is held where it was in our DFT code's calculation of the field gradients.", "Au1: Vzz = +9.42 at 51° to its shortest bond (to Mg) and η = 0.60, so ¹⁹⁷Au has C_Q = 125 MHz and its NQR line at 65.9 MHz.", "Au2: Vzz = −2.43 along its bonds to Au and Mg and η = 0.69, so ¹⁹⁷Au has C_Q = 32.2 MHz and its NQR line at 17.3 MHz. A coarser mesh of k-points changes it by 6%.", "Au3: Vzz = +13.4 at 49° to its shortest bond (to Mg) and η = 0.80, so ¹⁹⁷Au has C_Q = 177 MHz and its NQR line at 97.8 MHz.", "Au4: Vzz = −6.33 at 38° to its shortest bond (to Mg) and η = 0.31, so ¹⁹⁷Au has C_Q = 83.7 MHz and its NQR line at 42.5 MHz.", "Of these sites Au3 counts, since its gradient is the largest.", "Vzz at other sites: Sc −0.55, Mg +0.52.", "Spin–orbit coupling is left out, which can move the gradients at and beside Au.", "The number of sites follows from the structure, which the repeat holds, so it isn't checked.", "In our repeats of about 150 crystals, VASP's gradients of over 10²¹ V/m² at Os to Hg differed in size from those of our DFT code by a median 19%, and were the larger four times in five."]}], "notes_on_the_results": {"notes": ["At Au2, a coarser mesh of k-points changes the gradient by 7%.", "By Löwdin's projections in our DFT code, Au1's d orbitals hold 9.77 electrons, and dxy + dx²−y² − (dxz + dyz)/2 − dz² is −0.01, with z along the axis of Vzz; Au3's d orbitals hold 9.74 electrons, and dxy + dx²−y² − (dxz + dyz)/2 − dz² is −0.01, with z along the axis of Vzz; Au4's d orbitals hold 9.73 electrons, and dxy + dx²−y² − (dxz + dyz)/2 − dz² is −0.02, with z along the axis of Vzz. These counts move charge from anions to cations, so they compare only between sites with like neighbours, and to about 0.03 electron. A positive imbalance makes Vzz more positive, but uneven p orbitals, which aren't counted, often outweigh it.", "The gradient at Au1, Au2, Au3 and Au4 is less sure than the known error says. Those of linear gold(I) were 11 to 38% too small, and those of square-planar gold(III) up to 1.9 mm/s off, most of all where the measured one is near zero.", "At Sc and Mg, a coarser mesh of k-points may change the gradient by up to a quarter, or by 0.04 × 10²¹ V/m² where it is small.", "Where the asymmetry is near 1, Vzz's sign and axis say little."]}, "run_times": {"this_property": ["Our DFT code, r²SCAN single point with electric field gradients (11 atoms, 1,024 k-points): 70 s on 16 vCPUs (Intel Xeon).", "Our DFT code, r²SCAN single point with electric field gradients on a coarser k-mesh as a check (11 atoms, 450 k-points): 30 s on 4 vCPUs (Intel Xeon).", "Our DFT code, r²SCAN single point (11 atoms, 450 k-points): 14 s on 16 vCPUs (AMD EPYC).", "Together these used 24 vCPU-minutes."]}}